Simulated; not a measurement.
{"formula": "Ba2La2Bi2P", "space_group": "I4/mmm", "property": "plasma frequency and Fermi velocity", "method": {"name": "r²SCAN+rVV10", "program": "The DFT code and BoltzTraP2 26.3.1", "known_error": "In our tests on 28 metals, its plasma frequencies missed the measured ones by 13% in the median and were mostly too high, most of all in the magnets Fe and FeSn, at 1.7 and 2.6 times the measured."}, "notes": ["BoltzTraP2 interpolated the bands from 210 irreducible k-points. The sums over the Fermi surface are at 300 K, without spin–orbit coupling. The plasma frequency is Drude's, unscreened. All electrons are taken to have one mean free path λ, which isn't calculated. Correlations that make electrons heavier are left out."], "structure": {"cell": {"a": 5.548, "c": 18.037}, "sites": [["Ba", "4e", 0, 0, 0.1755], ["La", "4c", 0, 0.5, 0], ["Bi", "4e", 0, 0, 0.3741], ["P", "2a", 0, 0, 0]], "relaxed_in": "r²SCAN+rVV10", "starting_structure": "a calculated one from the Alexandria database"}, "values": {"plasma_frequency_eV": 1.98, "rms_fermi_velocity_1e5_m_per_s": 2.88, "resistivity_times_mean_free_path_1e-16_ohm_m2": 40.5, "lowest_plasma_frequency_eV": 1.15, "highest_plasma_frequency_eV": 2.28, "resistivity_times_mean_free_path_along_best_axis_1e-16_ohm_m2": 32.5, "resistivity_times_mean_free_path_along_worst_axis_1e-16_ohm_m2": 79.1}, "ground_state": {"method": "r²SCAN+rVV10", "program": "dft", "energy_above_hull_meV_per_atom": 121, "magnetic_order": "none"}, "notes_on_the_results": {"notes": ["The plasma frequency is 2.28 eV in the ab plane and 1.15 along c, with a root mean square of 1.98. On their own k-mesh, these sums have 0.71 states per eV and atom at the Fermi level.", "The resistivity times λ is 32.5 × 10⁻¹⁶ Ω m² in the ab plane and 79.1 along c, with a harmonic mean of 40.5."]}, "run_times": {"this_property": ["r²SCAN+rVV10 single point with band energies (7 atoms, 147 k-points, bands at 38 k-points): 17 s on 4 vCPUs (Intel Xeon).", "r²SCAN+rVV10 single point with band energies, 4 runs (7 atoms, 147 k-points): from 9 s (bands at 87 k-points) to 18 s (bands at 320 k-points) on 16 vCPUs, summing to 55 s.", "BoltzTraP2, band interpolation and Boltzmann transport, 3 runs (7 atoms, 6 bands): from 2 s (38 irreducible k-points) to 3 s (210 irreducible k-points) on 4 vCPUs (AMD EPYC), summing to 7 s.", "Together these used 16 vCPU-minutes."]}}